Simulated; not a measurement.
{"material": "AlN with Sc on 41.7% of the cation sites, with the dopants filling adjacent basal planes in turn, stress-free", "series": ["AlN with 20 Sc on cation sites, in a cell of 48 formula units, stress-free: the dopants' arrangement changes", "AlN with n Sc on cation sites, in a cell of 48 formula units, with the dopants filling adjacent basal planes in turn, stress-free: the number n changes"], "method": "Plane-wave PAW DFT in our DFT code, with static nuclei, in a neutral periodic cell of 48 formula units, Al28Sc20N48. Structures were searched with the learned potential PET-MAD, which also proposed the steps, and relaxed on r²SCAN+rVV10's forces at the k-point (¼, ¼, ¼). Values in r²SCAN, PBEsol and LDA are each relaxed again in that functional, on its own lattice, and HSE06's are single points on the r²SCAN+rVV10 structures. Energies, gaps and charges are taken on four k-points that include Γ, after a search for lower electronic states, which also tries spin in the main method, and in the others if the gap is narrow. A gap is between the last filled and the first empty level there, a defect's included. The smooth cutoff is centred at 570 eV, or 510 eV in HSE06. The cell's size and c/a are free, and it keeps its hexagonal or cubic shape. Coordinations are Hoppe's effective ones, with their weighted bond lengths. The layered structure is the wurtzite's own cell, relaxed with each column's mean buckling held at zero, so it needn't be a minimum. Rock salt and zinc blende have a quasi-random arrangement of their own. Two cells' levels are lined up by the mean electrostatic potential at their N atoms. There is no vibrational, surface or interface energy.", "known_errors": ["The checks against measurements give mean differences, for r²SCAN+rVV10 unless another method is named. Our marks were set beforehand. A value's is in brackets, and changes between compositions or stresses have to be within 50% of their size, with 80% going the right way.", "The lattice constant a, against AlScN and GaScN films: 0.8% off on 13 values (mark 1%); the changes are 31% off; 9 of 9 go the right way. This met our marks.", "The ratio c/a, against AlScN, AlBN, GaScN and ZnMgO films: 0.9% off on 20 values (mark 1.5%); the changes are 33% off; 12 of 12 go the right way. This met our marks.", "The HSE06 gap, against AlScN, AlBN, AlYN and ZnMgO films: 12% off on 13 values (mark 10%); the changes are 39% off; 7 of 8 go the right way. This missed our marks.", "The dopant's share past which rock salt is lower than wurtzite, against where it first appears in films: 33% off on 4 values (mark 25%). This missed our marks. It's 49% against 35 to 40% in AlScN, 37% against 58% in ZnMgO, and 19% against 30% in AlCrN.", "Other dopants weren't checked, nor the effects of vacancies or strain.", "VASP's r²SCAN+rVV10 differs by 1% on 7 energies (of 339 meV per formula unit on average).", "In undoped crystals, on 33 energies (of 350 meV per formula unit on average), the differences from the RPA are 3% for r²SCAN+rVV10, 5% for r²SCAN, 9% for PBEsol, 6% for LDA and 4% for HSE06.", "A doped cell's stress-free phases are searched twice, the second time harder. So a lower form may remain.", "Another quasi-random arrangement of the dopants changed 36 energies between phases by 5% on average, and 27 meV per formula unit at most."], "energy_over_the_wurtzite_phase_meV_per_formula_unit": {"layered hexagonal (held flat)": {"r²SCAN+rVV10": 7.4, "r²SCAN": 19.2, "PBEsol": -18.7, "LDA": -32.4, "HSE06": 6.9, "methods_agree_on_the_sign": "no"}, "rock salt": {"r²SCAN+rVV10": -23.7, "r²SCAN": 24.6, "PBEsol": -78.8, "LDA": -107.8, "HSE06": -10.0, "methods_agree_on_the_sign": "no"}, "zinc blende": {"r²SCAN+rVV10": 51.9, "r²SCAN": 51.6, "PBEsol": 60.8, "LDA": 63.1, "HSE06": 56.4, "methods_agree_on_the_sign": "yes"}}, "lowest_of_these": {"r²SCAN+rVV10": "rock salt", "r²SCAN": "wurtzite", "PBEsol": "rock salt", "LDA": "rock salt", "HSE06": "rock salt"}, "changes": {"from": "AlN with Sc on 41.7% of the cation sites, stress-free", "the wurtzite phase's own energy, in meV per formula unit": {"r²SCAN+rVV10": 63.8, "r²SCAN": 61.8, "PBEsol": 52.2, "LDA": 56.1, "HSE06": 62.1, "methods_agree_on_the_sign": "yes"}, "the layered hexagonal (held flat) phase's energy over the wurtzite phase's, in meV per formula unit": {"r²SCAN+rVV10": -29.8, "r²SCAN": -28.5, "PBEsol": -25.0, "LDA": -28.4, "HSE06": -29.5, "methods_agree_on_the_sign": "yes"}, "the rock salt phase's energy over the wurtzite phase's, in meV per formula unit": {"r²SCAN+rVV10": -63.7, "r²SCAN": -61.8, "PBEsol": -52.2, "LDA": -56.1, "HSE06": -62.1, "methods_agree_on_the_sign": "yes"}, "the zinc blende phase's energy over the wurtzite phase's, in meV per formula unit": {"r²SCAN+rVV10": -63.7, "r²SCAN": -61.7, "PBEsol": -52.2, "LDA": -56.1, "HSE06": -62.1, "methods_agree_on_the_sign": "yes"}, "the wurtzite phase's gap, in eV": {"r²SCAN+rVV10": 0.09, "r²SCAN": 0.04, "PBEsol": 0.22, "LDA": 0.36, "HSE06": 0.11, "methods_agree_on_the_sign": "yes"}, "the wurtzite phase's last filled and first empty levels, in eV": {"HSE06": [-0.08, 0.03]}}, "phases": {"wurtzite": {"search": "PET-MAD relaxed 51 starts, of which 51 kept this phase, and r²SCAN+rVV10 refined 2.", "r²SCAN+rVV10": {"a_A": 3.269, "c_A": 5.163, "c_over_a": 1.579, "mean_u": 0.3856, "least_and_most_buckling_of_a_column_A": [0.55, 0.68], "volume_per_cation_site_A3": 23.89, "by_element": {"Sc": {"coordination": 3.9, "bond_A": 2.046, "bader_charge_e": 1.85}, "Al": {"coordination": 4.0, "bond_A": 1.93, "bader_charge_e": 2.49}, "N": {"coordination": 3.9, "bond_A": 1.971, "bader_charge_e": -2.22}}}, "r²SCAN": {"a_A": 3.272, "c_A": 5.175}, "PBEsol": {"a_A": 3.273, "c_A": 5.141}, "LDA": {"a_A": 3.247, "c_A": 5.096}, "gap_eV": {"r²SCAN+rVV10": 3.65, "r²SCAN": 3.68, "PBEsol": 3.23, "LDA": 3.19, "HSE06": 4.54}}, "layered hexagonal (held flat)": {"r²SCAN+rVV10": {"a_A": 3.505, "c_A": 4.236, "c_over_a": 1.209, "mean_u": 0.5, "least_and_most_buckling_of_a_column_A": [0.0, 0.0], "volume_per_cation_site_A3": 22.54, "by_element": {"Sc": {"coordination": 4.7, "bond_A": 2.089, "bader_charge_e": 1.88}, "Al": {"coordination": 4.8, "bond_A": 2.009, "bader_charge_e": 2.5}, "N": {"coordination": 4.7, "bond_A": 2.039, "bader_charge_e": -2.24}}}, "r²SCAN": {"a_A": 3.511, "c_A": 4.241}, "PBEsol": {"a_A": 3.506, "c_A": 4.226}, "LDA": {"a_A": 3.478, "c_A": 4.187}, "gap_eV": {"r²SCAN+rVV10": 2.3, "r²SCAN": 2.33, "PBEsol": 1.89, "LDA": 1.84, "HSE06": 3.14}, "last_filled_and_first_empty_levels'_shifts_from_the_wurtzite_phase_eV": {"HSE06": [1.02, -0.39]}}, "rock salt": {"search": "PET-MAD relaxed 51 starts, of which 51 kept this phase, and r²SCAN+rVV10 refined 2.", "r²SCAN+rVV10": {"a_A": 4.253, "volume_per_cation_site_A3": 19.23, "by_element": {"Al": {"coordination": 5.8, "bond_A": 2.081, "bader_charge_e": 2.52}, "Sc": {"coordination": 5.9, "bond_A": 2.171, "bader_charge_e": 1.89}, "N": {"coordination": 5.8, "bond_A": 2.114, "bader_charge_e": -2.26}}}, "r²SCAN": {"a_A": 4.259}, "PBEsol": {"a_A": 4.249}, "LDA": {"a_A": 4.213}, "gap_eV": {"r²SCAN+rVV10": 1.45, "r²SCAN": 1.47, "PBEsol": 0.97, "LDA": 0.89, "HSE06": 2.21}, "last_filled_and_first_empty_levels'_shifts_from_the_wurtzite_phase_eV": {"HSE06": [1.22, -1.12]}}, "zinc blende": {"search": "PET-MAD relaxed 51 starts, of which 51 kept this phase, and r²SCAN+rVV10 refined 2.", "r²SCAN+rVV10": {"a_A": 4.572, "volume_per_cation_site_A3": 23.9, "by_element": {"Al": {"coordination": 4.0, "bond_A": 1.915, "bader_charge_e": 2.48}, "Sc": {"coordination": 4.0, "bond_A": 2.077, "bader_charge_e": 1.86}, "N": {"coordination": 3.8, "bond_A": 1.965, "bader_charge_e": -2.22}}}, "r²SCAN": {"a_A": 4.579}, "PBEsol": {"a_A": 4.572}, "LDA": {"a_A": 4.534}, "gap_eV": {"r²SCAN+rVV10": 3.17, "r²SCAN": 3.2, "PBEsol": 2.72, "LDA": 2.71, "HSE06": 3.94}, "last_filled_and_first_empty_levels'_shifts_from_the_wurtzite_phase_eV": {"HSE06": [-0.12, -0.72]}}}, "r²SCAN+rVV10_structure_of_the_wurtzite_phase": {"cell_A": [[9.806, 0.0, 0.0], [0.0, 11.323, 0.0], [0.0, 0.0, 10.326]], "fractional_positions": {"Sc": "0.9977 0.9978 0.9898; 0.1663 0.2498 0.9832; 0.9966 0.1642 0.2579; 0.1659 0.4186 0.2571; 0.9988 0.5032 0.9904; 0.1657 0.7481 0.9903; 0.1659 0.9138 0.2574; 0.3364 0.9992 0.9903; 0.5009 0.2515 0.9916; 0.3353 0.1677 0.2588; 0.3356 0.4990 0.9914; 0.5004 0.7519 0.9890; 0.3347 0.6668 0.2596; 0.6675 0.9968 0.9973; 0.8327 0.2500 0.9828; 0.6667 0.1642 0.2590; 0.8292 0.4194 0.2583; 0.6645 0.5005 0.9908; 0.8355 0.7511 0.9976; 0.6661 0.6710 0.2601", "Al": "0.9992 0.9987 0.5093; 0.1664 0.2501 0.5133; 0.9996 0.1649 0.7404; 0.1666 0.4184 0.7414; 0.9989 0.6697 0.2613; 0.9999 0.5013 0.5087; 0.1660 0.7493 0.5094; 0.9988 0.6680 0.7414; 0.1671 0.9159 0.7417; 0.5003 0.4173 0.2601; 0.3344 0.9992 0.5087; 0.5006 0.2511 0.5086; 0.3350 0.1663 0.7408; 0.5003 0.4166 0.7415; 0.5033 0.9159 0.2609; 0.3344 0.4993 0.5086; 0.5000 0.7512 0.5102; 0.3338 0.6663 0.7406; 0.5016 0.9172 0.7414; 0.6674 0.9985 0.5045; 0.8330 0.2504 0.5138; 0.6655 0.1644 0.7413; 0.8327 0.4184 0.7408; 0.8328 0.9131 0.2623; 0.6651 0.5004 0.5091; 0.8347 0.7505 0.5049; 0.6681 0.6678 0.7411; 0.8322 0.9153 0.7412", "N": "0.9874 0.9928 0.1963; 0.1646 0.2485 0.1881; 0.9996 0.1669 0.4645; 0.1664 0.4161 0.4620; 0.9992 0.9981 0.6928; 0.1668 0.2502 0.6967; 0.9995 0.1637 0.9218; 0.1661 0.4195 0.9240; 0.9965 0.5137 0.1971; 0.1571 0.7426 0.1965; 0.0009 0.6666 0.4503; 0.1669 0.9163 0.4614; 0.9998 0.5019 0.6922; 0.1660 0.7493 0.6929; 0.9978 0.6689 0.9213; 0.1677 0.9161 0.9252; 0.3467 0.9951 0.1974; 0.5018 0.2606 0.1984; 0.3329 0.1670 0.4635; 0.5002 0.4168 0.4500; 0.3346 0.9991 0.6925; 0.5008 0.2507 0.6919; 0.3360 0.1662 0.9233; 0.5004 0.4164 0.9209; 0.3441 0.4950 0.1979; 0.4991 0.7618 0.1948; 0.3337 0.6667 0.4634; 0.4998 0.9162 0.4501; 0.3346 0.4993 0.6919; 0.5005 0.7512 0.6936; 0.3340 0.6659 0.9236; 0.5027 0.9178 0.9213; 0.6686 0.9865 0.2066; 0.8319 0.2510 0.1872; 0.6677 0.1672 0.4623; 0.8329 0.4165 0.4634; 0.6671 0.9985 0.6882; 0.8326 0.2500 0.6971; 0.6644 0.1624 0.9245; 0.8325 0.4193 0.9231; 0.6537 0.4993 0.1972; 0.8440 0.7546 0.2067; 0.6659 0.6671 0.4627; 0.8344 0.9166 0.4503; 0.6653 0.5005 0.6925; 0.8342 0.7504 0.6885; 0.6695 0.6683 0.9250; 0.8311 0.9147 0.9219"}}, "run_times": ["one phase's search with PET-MAD, and its r²SCAN+rVV10 relaxations in our DFT code, 4 runs (96 atoms): 108 to 280 s each on 8 vCPUs (AMD EPYC).", "one phase's search with PET-MAD, and its r²SCAN+rVV10 relaxations in our DFT code, 2 runs (96 atoms): 145 to 154 s each on 4 vCPUs (AMD EPYC).", "one route's r²SCAN+rVV10 relaxations and elastic bands in our DFT code, with starts and steps from PET-MAD (96 atoms): 1,967 s on 8 vCPUs (Intel Xeon).", "r²SCAN+rVV10 single points in our DFT code, with a search for lower electronic states and Bader charges (96 atoms): 324 s on 16 vCPUs (AMD EPYC).", "the phases, bands and saddle relaxed again in r²SCAN, in our DFT code, with steps from PET-MAD (96 atoms): 386 s on 8 vCPUs (AMD EPYC).", "r²SCAN single points in our DFT code, with a search for lower electronic states (96 atoms): 394 s on 16 vCPUs (AMD EPYC 9755).", "the phases, bands and saddle relaxed again in PBEsol, in our DFT code, with steps from PET-MAD (96 atoms): 412 s on 8 vCPUs (Intel Xeon).", "PBEsol single points in our DFT code, with a search for lower electronic states (96 atoms): 96 s on 16 vCPUs (AMD EPYC).", "the phases, bands and saddle relaxed again in LDA, in our DFT code, with steps from PET-MAD (96 atoms): 666 s on 8 vCPUs (Intel Xeon).", "LDA single points in our DFT code, with a search for lower electronic states (96 atoms): 37 s on 16 vCPUs (AMD EPYC).", "HSE06 single points in our DFT code, with a search for lower electronic states (96 atoms): 886 s on 16 vCPUs (AMD EPYC)."]}